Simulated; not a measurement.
{"formula": "Be4B", "space_group": "P4/nmm", "property": "the elastic constants, and the bulk, shear and Young's moduli", "method": {"name": "small strains, starting from the crystal as relaxed in revPBE", "program": "our DFT code", "run_in": "revPBE", "as_run": ["Our DFT code strained the relaxed crystal, in revPBE."], "in_general": "The cell is strained slightly along each independent direction, its atoms are relaxed, and the elastic constants are read from the stresses, in the ground state's own method and magnetic order. The moduli are Hill's means for a dense polycrystal at 0 K. They say how a perfect crystal gives at first, and nothing of when it yields or breaks. Our DFT code, VASP or ABINIT gives the forces and stresses, and our own scripts fit the constants to them. Outside our DFT code they also relax the atoms, and they correct VASP's stress for its cutoff."}, "notes": ["Our DFT code strained the relaxed crystal, in revPBE."], "structure": {"origin_choice": 2, "cell": {"a": 3.37, "c": 7.05}, "sites": [["Be", "2a", 0.75, 0.25, 0], ["Be", "2c", 0.25, 0.25, 0.4812], ["Be", "4f", 0.75, 0.25, 0.3045], ["B", "2c", 0.25, 0.25, 0.169]], "relaxed_in": "revPBE", "starting_structure": "a measured one from the Crystallography Open Database"}, "values": {"bulk_modulus_in_GPa": 134, "shear_modulus_in_GPa": 146, "Young's_modulus_in_GPa": 321}, "notes_on_the_results": {"notes": ["Elastic constants in GPa (atoms relaxed under strains of about 2%, x along a and y in the plane of a and b): C₁₁ = 359, C₁₂ = −11.6, C₁₃ = 53.5, C₃₃ = 300, C₄₄ = 166, C₆₆ = 106.", "A polycrystal, by Hill's mean: bulk modulus 134 GPa, shear modulus 146 GPa, Young's modulus 321 GPa, Poisson's ratio 0.10."]}, "run_times": {"this_calculation": ["Our DFT code, revPBE relaxation in a fixed cell for the elastic constants, 4 runs (10 atoms, 4,000 k-points): from 13 s to 28 s (both of those: 4 steps) on 16 vCPUs, summing to 78 s."]}}